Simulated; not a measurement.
{"fragment": "TiBr", "formula": "TiBr", "face": "C54-TiSi₂(131)", "about": "Part of a network of reactions for the thermal atomic layer deposition of TiSi2 on itself. The slab was cut from the crystal at rev-vdW-DF2's lattice (a = 4.805, b = 8.267, c = 8.541 Å), and is 7.5 Å thick, with its lowest 50% of atoms held and Si and Ti outermost. In rev-vdW-DF2 its surface energy is 10% above that of the lowest face that was tried, (111), at chemical potentials midway between those of the film's equilibria with its two neighbouring solids. In rev-vdW-DF2's tests of this slab with Cl, CO and an adatom, a finer k-mesh than the energies' moved an energy of adsorption by up to 0.01 eV (0.8%), a wider cell (where the site was the same) by 0.008 eV (0.5%), and more held layers by 0.01 eV (0.7%), where the percentages are of those energies' mean size. By rev-vdW-DF2's static energies this ending would take up more Si even at the film's Si-poor limit, so a lone fragment here binds to a face that would probably be partly covered. The film is taken to be this form of the crystal, though it may grow in another, or be amorphous.", "method": "Plane-wave PAW DFT. rev-vdW-DF2 made the structures and vibrations, from starts that learned potentials proposed, and r²SCAN+rVV10, optB88-vdW and RPBE are single points on those structures. optB88-vdW is close kin to rev-vdW-DF2, so their agreement shows little, and RPBE has no dispersion, so it binds large fragments too weakly. A star marks what is adsorbed. Each fragment is alone in its cell on a clean face, where a film that grows is crowded and rough. Energies are electronic, with no zero-point energy unless they say so. The slab is Ti24Si48, with its lowest 36 atoms held, in a cell of 1.11 nm² by 22.5 Å, with a dipole correction. Its k-mesh is 2×2 shifted for structures and 3×3 shifted for energies, which are extrapolated from a Gaussian smearing of 0.2 eV. Each energy had a search for lower electronic states. rev-vdW-DF2's also tested for a magnet, and the other methods have spin only where it found one. Free molecules and solids were relaxed in rev-vdW-DF2 too, in cells and meshes of their own, and each method has one cutoff for them and the slab. Atoms count as bonded within 1.22 times the sum of their covalent radii plus 0.1 Å, and hollows of different stacking aren't told apart. Wavenumbers are with the slab held still, so by the reduced mass the stretch of a bond to one of its atoms is too low, by up to about half where that atom is much the lighter.", "search": "The learned potential PET-MAD relaxed 40 starts, which were made by docking it at random sites. It then tried 16 changes to the lowest. Another learned potential relaxed 48 more starts. DFT relaxed 5 of the proposed structures.", "known_errors": ["Against 9 binding energies of H, O and small molecules on Ru, Rh and Ir, derived from measurements, the mean absolute error was 0.33 eV (29% of the mean size) in rev-vdW-DF2, 0.49 (43%) in r²SCAN+rVV10, 0.33 (29%) in optB88-vdW and 0.29 (25%) in RPBE. In rev-vdW-DF2, all of them were too strong. RPBE's error is mostly that of NH₃ and two alkanes, which it binds too weakly or not at all. In rev-vdW-DF2, 7 differences between them of over 0.2 eV (0.61 on average) were 25% off, and 100% had the right sign. So rev-vdW-DF2 missed our pass mark (0.2 eV and 25%, with differences under 50% off and 85% right in sign). Trends between faces are barely tested. No measured case had a halogen, a precursor or a large ligand, or was on Mo or a compound.", "In all 26 whole reactions that were checked against tabulated enthalpies (of metal halides, carbonyls and RuO₄), all four methods put the way from the gaseous precursor to the film too far uphill, by a mean 1.6 to 1.9 eV a molecule (47% to 57% of the mean size). Their spread doesn't show this error, and how it's shared among the steps is unknown.", "A random 75 early fragments were searched again, about three times as hard and from another seed. In rev-vdW-DF2 that found a state over 0.1 eV lower (3% of a mean formation energy) in 6 of them, by at most 0.8 eV. The larger ones among them had had about 50 to 65 starts on PET-MAD, where later ones have 112."], "formation_energy_eV": {"reaction": "Ti(solid) + HBr(g) → TiBr* + 0.5 H2(g)", "rev-vdW-DF2": -2.45, "r²SCAN+rVV10": -2.65, "optB88-vdW": -2.52, "RPBE": -2.08, "range": "0.57 eV, 24% of their mean size (0.20 eV without RPBE)", "signs": "agree"}, "in_rev-vdW-DF2": {"bonded": "Ti to 4 Si and 2 Ti; Br to 1 Ti", "bonds_to_the_slab_Å": {"Ti1–Si(s)": [2.31, 2.67, 2.71, 2.77], "Ti1–Ti(s)": [2.89, 3.22], "Br2–Ti(s)": [2.62]}, "own_bonds_Å": {"Ti1–Br2": 2.58}, "bader_charge_e": 0.47, "bader_charges_e": {"Ti1": 1.12, "Br2": -0.64}, "work_function_eV": {"clean": 4.38, "with_it": 4.35}, "d_band_centre_of_the_bonded_atoms_when_clean_eV": 1.09, "largest_move_of_a_slab_atom_Å": 0.51, "wavenumbers_cm-1": "49 76 120 126 211 289", "poses_and_their_eV_above_it_on_the_structures_mesh": [["Ti to 4 Si and 2 Ti; Br to 1 Ti", 0.0], ["Ti to 3 Si and 2 Ti; Br to 1 Ti", 0.1], ["Ti to 3 Si and 2 Ti; Br to 1 Ti", 0.18]], "structure_Å": "Ti1 0.00 0.00 1.20; Br2 1.07 -1.92 2.54; Ti(s) -2.14 0.62 -0.65; Si(s) 0.37 -0.70 -0.98; Si(s) 1.98 1.35 0.04; Si(s) -1.71 -1.80 0.10; Ti(s) 0.95 -2.87 0.10; Si(s) -0.60 2.47 0.08"}, "run_times": ["a search for a fragment's poses with the learned potential PET-MAD (74 atoms): 155 s on 16 vCPUs (AMD EPYC).", "relaxations with a learned potential, and not DFT (74 atoms): 5 s on one shared H100.", "rev-vdW-DF2 relaxation of a slab, 6 runs (72 to 74 atoms): 31 to 270 s each on 16 vCPUs (AMD EPYC, Intel Xeon).", "rev-vdW-DF2 single point on a slab, with a search for lower electronic states, 3 runs (72 to 74 atoms): 17 to 180 s each on 16 vCPUs (AMD EPYC, Intel Xeon).", "r²SCAN+rVV10 single point on a slab, with a search for lower electronic states, 2 runs (72 to 74 atoms): 97 to 124 s each on 16 vCPUs (AMD EPYC, Intel Xeon).", "optB88-vdW single point on a slab, with a search for lower electronic states, 2 runs (72 to 74 atoms): 24 to 41 s each on 16 vCPUs (AMD EPYC).", "RPBE single point on a slab, with a search for lower electronic states, 2 runs (72 to 74 atoms): 21 to 38 s each on 16 vCPUs (AMD EPYC, Intel Xeon).", "rev-vdW-DF2 force constants of an adsorbate by finite differences in the DFT code (74 atoms): 188 s on 16 vCPUs (Intel Xeon)."]}